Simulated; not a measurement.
{"formula": "Ga6Cr4Se15", "space_group": "Cm", "property": "band gap", "method": {"name": "HSE06, without phonons or spin–orbit coupling", "program": "dft", "known_error": "In our tests on 44 magnetic insulators of 3d metals, HSE06 missed the measured gap, mostly an edge of absorption, by 0.7 eV on average, and was usually too wide."}, "notes": ["The least direct gap is taken within one spin.", "HSE06's band edges were sought on its k-mesh, at points where the ground state's bands lie at or near their edges, and where its own levels pointed to a narrower gap. So a place that symmetry doesn't fix is usually taken from those bands, and is only rough.", "HSE06 can open a false gap in a magnetic chalcogenide, pnictide or intermetallic compound of V, Cr, Fe, Co or Ni that is really a metal, or make a real gap far too wide: in one of our tests three times the measured one.", "Coordinates of k are in the reciprocal axes of the conventional cell.", "The remaining notes are on the crystal's structure and ground state.", "r²SCAN can choose the wrong magnetic order, or give one to a crystal that really has none."], "caution": "The crystal's structure or ground state is in some doubt; see the notes after the results.", "values": {"band_gap_eV": 0.69, "gap_type": "indirect", "valence_top_at": "Γ", "conduction_bottom_at": "zone-boundary point k = (0.5, 0.5, 0)", "least_direct_gap_eV": 0.76, "least_direct_gap_at": "near k = (0, 0.24, 0)"}, "structure": {"cell": {"a": 6.657, "b": 11.403, "c": 15.801, "beta": 100.17}, "sites": [["Ga", "4b", 0, 0.1583, 0], ["Ga", "4b", 0.0209, 0.3326, 0.4785], ["Ga", "4b", 0.2587, 0.169, 0.7964], ["Cr", "2a", 0.2769, 0, 0.2399], ["Cr", "2a", 0.3853, 0, 0.6363], ["Cr", "4b", 0.2784, 0.3428, 0.2388], ["Se", "2a", 0.0916, 0, 0.7243], ["Se", "2a", 0.5706, 0, 0.1545], ["Se", "2a", 0.6869, 0, 0.5528], ["Se", "2a", 0.8092, 0, 0.9378], ["Se", "2a", 0.98, 0, 0.3233], ["Se", "4b", 0.0764, 0.1679, 0.1558], ["Se", "4b", 0.0752, 0.3472, 0.7488], ["Se", "4b", 0.1977, 0.1496, 0.5211], ["Se", "4b", 0.3306, 0.1572, 0.9533], ["Se", "4b", 0.4815, 0.1679, 0.323]], "relaxed_in": "r²SCAN", "starting_structure": "a calculated one from the Alexandria database"}, "ground_state": {"method": "r²SCAN", "program": "dft", "energy_above_hull_meV_per_atom": 66, "band_gap_eV": 0.21, "magnetic_order": "ferromagnetic", "kind_of_order_is_decided_in_this_method": false}, "notes_on_the_results": {"notes": ["Both edges belong to the majority spin.", "The remaining notes are on the crystal's structure and ground state.", "The magnetic order is undecided, since the lowest states are too close to rank with confidence.", "Calculated moments can open a gap as narrow as this crystal's in one that is really a metal, as r²SCAN's do in TaSe₂, though a real gap may also be wider."]}, "run_times": {"this_property": ["HSE06 single point with band energies, 4 runs (25 atoms, 16 k-points, spin-polarised): from 2.6 min (bands at 6 k-points) to 9.6 min (bands at 15 k-points) on 32 vCPUs (Intel Xeon), summing to 19 min.", "PBEsol+U single point, 6 runs (25 atoms, 9 k-points, spin-polarised): 43 to 73 s each on 4 vCPUs (Intel Xeon), summing to 5.5 min.", "PBEsol+U search for the lowest filling of the orbitals (25 atoms, 9 k-points, spin-polarised, light settings): 2.8 min on 4 vCPUs (Intel Xeon).", "Together these used 11 vCPU-hours."]}}